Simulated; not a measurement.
{"formula": "Tl2PtBrCl3", "space_group": "Amm2", "property": "spin–orbit splittings at the band edges", "method": {"name": "r²SCAN with spin–orbit coupling", "program": "dft", "known_error": "In our tests on 11 semiconductors with no atom heavier than tellurium, r²SCAN's split-off energies were typically 5% under the measured ones (in Carrier and Wei, arXiv:cond-mat/0403409), while its gaps are usually too narrow, and its spin splittings have had only one test against measurement (Sakano et al., arXiv:1205.3005)."}, "notes": ["The bands, and so the gap, were made self-consistent with spin–orbit coupling, with no atom moved.", "Coordinates of k are in the reciprocal axes of the conventional cell.", "The remaining notes are on the crystal's structure and ground state.", "In our tests on compounds of Rh, Ir, Pd, Pt or Au with oxygen or a halogen, the gap in r²SCAN+rVV10 was typically 30 to 50% narrower than HSE06's, which may itself be too wide."], "values": {"r²SCAN_gap_without_the_coupling_eV": 1.41, "r²SCAN_gap_with_the_coupling_eV": 1.37, "valence_top_at": "Γ", "conduction_bottom_at": "zone-boundary point k = (0, 1, 0)", "valence_spin_splitting_meV": 0, "valence_spin_splitting_coefficient_α_eV_Å": "under 0.05", "conduction_spin_splitting_meV": 0, "conduction_spin_splitting_coefficient_α_eV_Å": "under 0.05"}, "structure": {"cell": {"a": 4.213, "b": 10.264, "c": 9.819}, "sites": [["Tl", "4d", 0, 0.2422, 0], ["Pt", "2b", 0.5, 0, 0.251], ["Br", "2b", 0.5, 0, 0.4992], ["Cl", "2b", 0.5, 0, 0.0144], ["Cl", "4e", 0.5, 0.2249, 0.2503]], "relaxed_in": "r²SCAN+rVV10", "starting_structure": "a calculated one, made by putting other elements into a structure from the Materials Project or the Crystallography Open Database and relaxing it with the learned potential PET-OMat"}, "ground_state": {"method": "r²SCAN+rVV10", "program": "dft", "energy_above_hull_meV_per_atom": 44, "magnetic_order": "none"}, "notes_on_the_results": {"notes": ["Without the coupling, neither edge is a threefold level that lies clear of the other bands, so no split-off energy is given.", "Spins at the valence edge: the band's two branches lie within 1 meV of each other. Near Γ they have no splitting that is linear in k, or one with a coefficient under 0.05 eV Å. The fit gives about 0.048, which is too small to be resolved here.", "Spins at the conduction edge: the band's two branches lie within 1 meV of each other. Near the zone-boundary point k = (0, 1, 0) they have no splitting that is linear in k, or one with a coefficient under 0.05 eV Å. The fit gives about 0.027, which is too small to be resolved here."]}, "run_times": {"this_property": ["r²SCAN single point, 2 runs (7 atoms): 16 s (48 k-points) and 20 s (180 k-points) on 4 vCPUs (Intel Xeon).", "r²SCAN single point with band energies, 2 runs (7 atoms, 48 k-points): 12 s (bands at 9 k-points) and 22 s (bands at 68 k-points) on 4 vCPUs (Intel Xeon).", "r²SCAN+SOC single point with band energies (7 atoms, 48 k-points, with a search for the band edges over many further k-points): 31 s on 16 vCPUs (Intel Xeon).", "Together these used 13 vCPU-minutes."]}}